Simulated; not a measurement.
{"formula": "Ba2Zn7F18", "space_group": "P-1", "property": "Seebeck coefficient against doping and temperature", "of": {"carriers": "holes"}, "method": {"name": "Boltzmann equation at a constant relaxation time, on r²SCAN's bands with spin–orbit coupling", "program": "The DFT code and BoltzTraP2 26.3.1", "known_error": "In our only tests with gaps over 1 eV in r²SCAN, on three oxides and TiCoSb, whose gaps reach 2.2 eV, it fell short of all 14 measured coefficients, typically by a third."}, "notes": ["BoltzTraP2 interpolated the bands from 191 k-points that symmetry leaves distinct, and misses further points near the edges by about 1 meV.", "Each mass is that of one parabolic band with as many holes and the same conductivity or Seebeck coefficient.", "The values without an axis are for grains of all orientations side by side. In so low a symmetry the axes are the conductivity's principal ones, which are found anew at each doping and temperature.", "While one sign of carrier conducts, the coefficient depends on how the relaxation time changes with energy, and not on its length. The second set of values has scattering in proportion to the density of states, which in doped crystals missed measurements by more, nearly always falling short, and sometimes had the wrong sign.", "Doping only moves the Fermi level in the static crystal's bands, which is crude at 10²¹ per cm³. Phonon drag and polarons are left out, and whether the crystal can be so doped or so heated isn't calculated.", "The remaining notes are on the crystal's structure and ground state.", "The gap of a halide in r²SCAN is typically 25 to 35% too narrow, by our tests."], "caution": "Some of these results are doubtful; see the notes after them.", "values": {"net_doping_per_cm3": [1e+18, 1e+19, 1e+20, 1e+21], "seebeck_coefficient_microvolt_per_K": {"300 K": [763, 565, 367, 170], "600 K": [820, 622, 424, 225], "900 K": [853, 654, 456, 257]}, "seebeck_coefficient_with_scattering_by_density_of_states_microvolt_per_K": {"300 K": [734, 536, 338, 147], "600 K": [808, 610, 412, 216], "900 K": [848, 650, 452, 255]}, "seebeck_coefficient_by_axis_microvolt_per_K": {"best conducting": {"300 K": [751, 553, 354, 156], "600 K": [813, 614, 416, 219], "900 K": [848, 650, 452, 254]}, "second": {"300 K": [768, 570, 372, 185], "600 K": [830, 632, 434, 234], "900 K": [856, 658, 459, 260]}, "third": {"300 K": [801, 603, 404, 193], "600 K": [828, 630, 431, 231], "900 K": [859, 661, 462, 264]}}, "conductivity_over_relaxation_time_1e18_per_ohm_m_s": {"300 K": [0.003, 0.03, 0.3, 2.7], "600 K": [0.0019, 0.019, 0.19, 1.8], "900 K": [0.0014, 0.014, 0.14, 1.4]}, "conductivity_over_relaxation_time_by_axis_1e18_per_ohm_m_s": {"best conducting": {"300 K": [0.0054, 0.054, 0.54, 4.6], "600 K": [0.0032, 0.032, 0.31, 2.9], "900 K": [0.0023, 0.023, 0.23, 2.2]}, "second": {"300 K": [0.0022, 0.022, 0.21, 1.9], "600 K": [0.0015, 0.015, 0.15, 1.4], "900 K": [0.0012, 0.012, 0.12, 1.1]}, "third": {"300 K": [0.0015, 0.015, 0.15, 1.4], "600 K": [0.0011, 0.011, 0.11, 1.0], "900 K": [0.00084, 0.0084, 0.084, 0.8]}}, "fermi_level_below_the_valence_band_top_eV": {"300 K": [-0.18, -0.12, -0.06, 0.01], "600 K": [-0.41, -0.29, -0.17, -0.05], "900 K": [-0.66, -0.48, -0.3, -0.11]}, "conductivity_mass_in_electron_masses": {"300 K": [9.3, 9.3, 9.4, 11], "600 K": [15, 15, 15, 16], "900 K": [20, 20, 20, 21]}, "seebeck_mass_in_electron_masses": {"300 K": [8.1, 8.1, 8.0, 7.3], "600 K": [6.3, 6.3, 6.3, 6.0], "900 K": [5.4, 5.4, 5.4, 5.2]}, "highest_power_factor_over_relaxation_time_1e10_W_per_m_K2_s": {"300 K": 7.8, "600 K": 9.0, "900 K": 9.0}, "doping_at_that_power_factor_per_cm3": {"300 K": 8e+20, "600 K": 1e+21, "900 K": 1e+21}, "seebeck_coefficient_at_that_power_factor_microvolt_per_K": {"300 K": 186, "600 K": 225, "900 K": 257}, "gap_of_these_bands_eV": 4.97}, "structure": {"cell": {"a": 7.015, "b": 7.298, "c": 7.484, "alpha": 94.25, "beta": 92.98, "gamma": 116.28}, "sites": [["Ba", "2i", 0.3152, 0.689, 0.1316], ["Zn", "1a", 0, 0, 0], ["Zn", "2i", 0.1792, 0.3804, 0.6941], ["Zn", "2i", 0.1913, 0.8717, 0.6794], ["Zn", "2i", 0.391, 0.2693, 0.3773], ["F", "2i", 0.0803, 0.283, 0.9299], ["F", "2i", 0.0925, 0.126, 0.263], ["F", "2i", 0.101, 0.6048, 0.7832], ["F", "2i", 0.1107, 0.7736, 0.4244], ["F", "2i", 0.2835, 0.0093, 0.9442], ["F", "2i", 0.2994, 0.1769, 0.6227], ["F", "2i", 0.3194, 0.5119, 0.4726], ["F", "2i", 0.4797, 0.561, 0.8233], ["F", "2i", 0.4982, 0.9264, 0.6838]], "relaxed_in": "r²SCAN", "starting_structure": "a measured one from the Crystallography Open Database"}, "ground_state": {"method": "r²SCAN", "program": "dft", "energy_above_hull_meV_per_atom": 0, "magnetic_order": "none"}, "notes_on_the_results": {"notes": ["The holes are so heavy that they may hop rather than move in bands, which the calculation assumes.", "The bands have a gap of 4.97 eV, against a gap of 4.98 eV without spin–orbit coupling.", "Within 0.3 eV of their top, the valence bands have maxima at the zone-boundary point k = (0.5, 0, −0.5) (one valley), at the zone-boundary point k = (0.5, 0, −0.5) (one valley, 0.14 eV lower), at the zone-boundary point k = (0.5, 0, −0.5) (one valley, 0.22 eV lower) and at Γ (one valley, 0.28 eV lower). Here k is in the reciprocal axes of the conventional cell. Valleys with a barrier of under 15 meV between them count as one.", "The highest power factor is sought among the dopings of 10¹⁷ to 10²¹ per cm³ that give the coefficient the carriers' own sign, and leave the Fermi level within 0.5 eV of the gap. At 600 and 900 K it is still rising at one of those limits."]}, "run_times": {"this_property": ["r²SCAN+SOC single point with band energies, 3 runs (27 atoms, 36 k-points): from 60 s (bands at 62 k-points) to 84 s (bands at 108 k-points) on 16 vCPUs (AMD EPYC), summing to 3.6 min.", "BoltzTraP2, band interpolation and Boltzmann transport (27 atoms, 17 bands, 191 irreducible k-points): 7 s on 4 vCPUs (AMD EPYC).", "BoltzTraP2, band interpolation and search for valleys (27 atoms, 17 bands, 191 irreducible k-points): 3 s on 4 vCPUs (AMD EPYC).", "Together these used 58 vCPU-minutes."]}}